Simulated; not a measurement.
{"formula": "Ti", "space_group": "P6_3/mmc", "property": "surface energy and work function", "of": {"face": "(1 0 -1 0)", "termination": "Ti, with Ti at 0.85 Å beneath it as cut"}, "method": {"name": "r²SCAN on a slab", "program": "dft", "known_error": "In our r²SCAN tests, work functions were 0.2 eV too low on average and up to 0.7 (37 faces of 16 crystals), and five elements' mean surface energies within 21% of measurement; compounds' are untested."}, "notes": ["The surface stress is rough: in our test on one face of a metal, it went from 0.8 to 1.9 N/m with the mesh and the thickness.", "The cut breaks 44.1 Ti–Ti (2.87 to 2.94 Å) bonds per nm², for the two new faces together.", "The slab is bare and stoichiometric. A learned potential (PET-OMat) chose its cut and starting positions, from which r²SCAN relaxed it. A reconstruction may have been missed, and no other thickness was tried.", "The remaining notes are on the crystal's structure and ground state.", "A real form can lie above another if it is made at high pressure or temperature. DFT can also misrank two forms, as r²SCAN puts rutile above anatase, and hcp Co above bcc."], "caution": "The crystal's structure or ground state is in some doubt; see the notes after the results.", "values": {"surface_energy_J_per_m2": 2.24, "work_function_eV": 3.87, "tensile_surface_stress_averaged_over_directions_N_per_m": 1.6, "outer_atoms_move_out_from_slab_middle_A": {"Ti": -0.09}}, "measured": ["The measured work function is 4.33 ± 0.1 eV, at room temperature, by photoelectric yield, on a polycrystalline film (Eastman, Physical Review B, 1970).", "A measured value depends on the face, and on how clean and flat the surface was.", "Measured on Ti (P63/mmc): mean surface energy 1.7 J/m².", "Measured on Ti (P63/mmc): work function 4.33 eV (approximate).", "Measured on Ti (P63/mmc): work function 4.1 eV (approximate value, photoelectric threshold).", "Measured on Ti (P63/mmc): work function 4.33 eV (clean surface in vacuum)."], "structure": {"cell": {"a": 2.936, "c": 4.638}, "sites": [["Ti", "2c", "1/3", "2/3", 0.25]], "relaxed_in": "r²SCAN", "starting_structure": "a measured one from the Crystallography Open Database", "slab": {"atoms": 12, "thickness_A": 15.3, "surface_cell": {"a": 2.94, "b": 4.64, "gamma": 90.0}}}, "ground_state": {"method": "r²SCAN", "program": "dft", "energy_above_hull_meV_per_atom": 22, "magnetic_order": "none"}, "notes_on_the_results": {"notes": ["The remaining notes are on the crystal's structure and ground state.", "The crystal lies 22 meV per atom above another structure of this formula, one from the Materials Project in space group P6/mmm."]}, "run_times": {"this_property": ["The learned potential PET-OMat, first guess at the structure, which DFT may not use (2 atoms): 8 s on 4 vCPUs (AMD EPYC).", "The learned potential PET-OMat, screening and relaxations of candidate slabs, 3 runs (at most 112 atoms): from 13 s (1 face) to 60 s (12 faces) on 16 vCPUs (AMD EPYC), summing to 90 s.", "r²SCAN relaxation in a fixed cell, 2 runs (cell with vacuum, 4 steps): 37 s (14 atoms, 91 k-points) and 47 s (12 atoms, 104 k-points) on 16 vCPUs (AMD EPYC).", "r²SCAN relaxation in a fixed cell (6 atoms, 169 k-points, cell with vacuum, 4 steps): 16 s on 4 vCPUs (Intel Xeon).", "r²SCAN single point, 2 runs (cell with vacuum): 14 s (12 atoms, 228 k-points) and 49 s (14 atoms, 190 k-points) on 16 vCPUs.", "r²SCAN single point, 4 runs: from 5 s (2 atoms, 5,054 k-points) to 31 s (2 atoms, 5,700 k-points) on 4 vCPUs (Intel Xeon), summing to 66 s.", "Together these used 69 vCPU-minutes.", "These runs were for 3 cuts of its faces together."]}}